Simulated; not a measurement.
{"formula": "MgHgTe2", "space_group": "P-4m2", "property": "Raman spectrum", "method": {"name": "harmonic modes at Γ, from force constants by displacements in r²SCAN+rVV10, and Born charges and Raman tensors by perturbation theory in r²SCAN, with Placzek's formula for a powder's areas at 532 nm and 300 K, off resonance", "program": "The DFT code, with our own scripts for the modes, their symmetries and their areas", "known_error": "In our tests on 40 insulators, half of 110 measured Raman lines were met within 1.4%, and nine in ten within 7%; the line of largest area was the one that is measured strongest in 8 of 10 crystals (whose spectra we took from memory), and no efficiency was set against a measured one."}, "notes": ["Strongest means of largest area. Widths aren't calculated, and a narrow line may stand taller.", "Only a few kinds of bond are examined in naming a mode's motion, so it may also stretch others.", "Stability away from Γ wasn't calculated.", "The values leave out spin–orbit coupling.", "The remaining notes are on the crystal's structure and ground state.", "Without spin–orbit coupling, a narrow gap in r²SCAN+rVV10 of a compound of Sb, Te, Hg or Tl can be too wide as well as too narrow.", "With spin–orbit coupling a gap in r²SCAN+rVV10 is usually too narrow, so it needn't be nearer the real one than the gap without."], "caution": "Some of these results are doubtful; see the notes after them.", "structure": {"cell": {"a": 4.606, "c": 6.416}, "sites": [["Mg", "1a", 0, 0, 0], ["Hg", "1c", 0.5, 0.5, 0.5], ["Te", "2g", 0, 0.5, 0.2432]], "relaxed_in": "r²SCAN+rVV10", "starting_structure": "a calculated one from the Open Quantum Materials Database"}, "values": {"lines_allowed_by_symmetry": 6, "strongest_line_cm-1": 126, "strongest_line_percent_of_area": 62, "strongest_line_efficiency_1e-9_per_cm_per_sr": 1100, "total_efficiency_1e-9_per_cm_per_sr": 1700, "lines": [{"frequency_cm-1": 28, "symmetry": "E", "area_percent_of_strongest": null, "kinetic_energy_and_motion": "Te 56%, Hg 33%"}, {"frequency_cm-1": 103, "symmetry": "B2", "area_percent_of_strongest": 34, "kinetic_energy_and_motion": "Hg 58%, Te 41%; stretches Hg–Te"}, {"frequency_cm-1": 120, "symmetry": "E", "area_percent_of_strongest": 20, "kinetic_energy_and_motion": "Te 74%, Hg 26%; stretches Hg–Te"}, {"frequency_cm-1": 126, "symmetry": "A1", "area_percent_of_strongest": 100, "kinetic_energy_and_motion": "Te 100%"}, {"frequency_cm-1": 250, "symmetry": "E", "area_percent_of_strongest": 2, "kinetic_energy_and_motion": "Mg 83%, Te 17%; stretches Mg–Te"}, {"frequency_cm-1": 255, "symmetry": "B2", "area_percent_of_strongest": 4, "kinetic_energy_and_motion": "Mg 94%; stretches Mg–Te"}], "optical_modes_by_where_symmetry_allows_them": {"Raman": "A1", "Raman and infrared": "2B2 + 3E"}, "mean_electronic_permittivity": 7.91}, "ground_state": {"method": "r²SCAN+rVV10", "program": "dft", "energy_above_hull_meV_per_atom": 15, "magnetic_order": "none"}, "notes_on_the_results": {"notes": ["Its lines under 50 cm⁻¹ aren't counted among the strongest, in the shares or in the efficiencies. They lie close to the laser's own line, and their areas go nearly as the inverse square of an unsure frequency. As calculated, and in percent of the strongest line above 50 cm⁻¹, the area is 1458 at 28 cm⁻¹.", "In the vibration at 126 cm⁻¹, with the largest move of an atom taken as 0.1 Å, the first-order changes of length include +0.06 Å for Mg–Te (2.78 Å long) and −0.06 Å for Hg–Te (2.83 Å long).", "With a least direct gap of only 1.01 eV in r²SCAN+rVV10, the Raman strengths are rough, and in our test a gap of 1.2 eV gave ZnO the wrong strongest line. They grow fast as a gap narrows, so any error in the gap shows in them, and a laser of 2.33 eV that is near the real gap, or above it, gives other strengths, by resonance.", "Polar modes are given at their transverse frequencies, with only the Raman area that is scattered within about 15 cm⁻¹ of those. Their longitudinal and oblique waves scatter at other frequencies, up to 277 cm⁻¹, and are left out of the lines, the total and the shares."]}, "run_times": {"this_property": ["r²SCAN+rVV10 finite-difference Γ-point phonons with their ground state (4 atoms, 150 k-points): 18 s on 16 vCPUs (AMD EPYC).", "r²SCAN DFPT permittivity and Born charges with their ground state (4 atoms, 150 k-points, 700-point k-mesh for the density and further k-points of its own for the field's response): 96 s on 4 vCPUs (AMD EPYC).", "r²SCAN DFPT Raman tensors and χ⁽²⁾ with their ground state (4 atoms, 100 k-points, 1,296-point k-mesh for the density and further k-points of its own for the field's response): 3.6 min on 16 vCPUs (AMD EPYC).", "Together these used 68 vCPU-minutes."]}}